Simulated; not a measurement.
{"formula": "IrIn6Sb2", "space_group": "P-62m", "property": "electric field gradients and quadrupole couplings", "method": {"name": "r²SCAN+rVV10", "program": "dft", "known_error": "These runs use's own PAW data, which differ from the ground state's."}, "notes": ["The gradients are for atoms at rest. Vzz is the tensor's principal value of largest size. A coupling is the size of eQVzz/h, for the isotope's tabulated quadrupole moment Q (Stone, IAEA, INDC(NDS)-0833, 2021). A site's number counts its element's sites in the structure's order.", "Spin–orbit coupling is left out, which can move the gradients at and beside Ir, In and Sb. In our tests it moved some heavy elements' by next to nothing, and Bi's in Bi₂Se₃ by over half."], "caution": "Some of these results are doubtful; see the notes after them.", "values": {"sites": {"Ir": {"Vzz_1e21_V_per_m2": 7.25, "asymmetry": 0.0, "Vzz_axis": "along c", "isotope": "191Ir", "quadrupole_coupling_size_MHz": 143, "highest_NQR_line_MHz": 71.6}, "In1": {"Vzz_1e21_V_per_m2": -15.9, "asymmetry": 0.26, "isotope": "115In", "quadrupole_coupling_size_MHz": 296, "highest_NQR_line_MHz": 49.1}, "In2": {"Vzz_1e21_V_per_m2": -9.71, "asymmetry": 0.99, "isotope": "115In", "quadrupole_coupling_size_MHz": 181, "highest_NQR_line_MHz": 27.6}, "Sb": {"Vzz_1e21_V_per_m2": -6.04, "asymmetry": 0.0, "isotope": "121Sb", "quadrupole_coupling_size_MHz": 79.3, "highest_NQR_line_MHz": 23.8}}}, "structure": {"cell": {"a": 7.724, "c": 4.257}, "sites": [["Ir", "1a", 0, 0, 0], ["In", "3f", 0.3661, 0, 0], ["In", "3g", 0.763, 0, 0.5], ["Sb", "2d", "1/3", "2/3", 0.5]], "relaxed_in": "r²SCAN+rVV10", "starting_structure": "a calculated one from the Alexandria database"}, "ground_state": {"method": "r²SCAN+rVV10", "program": "dft", "energy_above_hull_meV_per_atom": 116, "magnetic_order": "none"}, "notes_on_the_results": {"notes": ["By Löwdin's projections in the DFT code, Ir's d orbitals hold 8.23 electrons, and dxy + dx²−y² − (dxz + dyz)/2 − dz² is +0.02, with z along the axis of Vzz. These counts move charge from anions to cations, so they compare only between sites with like neighbours, and to about 0.03 electron. A positive imbalance makes Vzz more positive, but uneven p orbitals, which aren't counted, often outweigh it.", "The gradient at Ir is less sure than the known error says.", "At In1, In2 and Sb, a coarser mesh of k-points may change the gradient by up to a quarter, or by 0.04 × 10²¹ V/m² where it is small.", "Where the asymmetry is near 1, Vzz's sign and axis say little."]}, "run_times": {"this_property": ["r²SCAN+rVV10 single point with electric field gradients (9 atoms, 2,299 k-points): 3.2 min on 4 vCPUs (Intel Xeon).", "r²SCAN+rVV10 single point with electric field gradients on a coarser k-mesh as a check (9 atoms, 1,215 k-points): 52 s on 4 vCPUs (Intel Xeon).", "r²SCAN+rVV10 single point (9 atoms, 588 k-points): 79 s on 4 vCPUs (Intel Xeon).", "Together these used 21 vCPU-minutes."]}}